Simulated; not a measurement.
{"material": "amorphous SiO₂/largely crystalline HfO₂ with an oxide layer of 75% Sm and 25% Rb", "family": "dipole layers between amorphous silica and largely crystalline hafnia", "design": {"dopant": "Rb", "codopant": "Sm", "share": 75}, "added_cations_1e14_per_cm2": {"Rb": 1.81, "Sm": 5.44}, "method": "Learned potentials made this structure. NEP89 quenched the two films, and PET-MAD relaxed them, and then, with every mass set to 25 u, melted the middle of the stack at 5000 K, held it at 3200 K for 4.5 ps, cooled it to 1400 K in 9 ps and then to 100 K, and relaxed it. r²SCAN in our DFT code at 500 eV (PAW, Γ point, dipole correction) then relaxed it for up to 12 steps, towards 0.12 eV/Å. Atoms tagged 0 stayed where the potentials put them, and those tagged 2 moved as one body. The undoped stacks' and crystalline oxides' values were calculated beforehand in our DFT code, with the same PAW files. A threshold shift is the vacuum step of a blank, which is the same stack with a layer of HfO₂, less this stack's. The learned potential is poor for open 4f shells, so it melted Y in place of Sm, and only the DFT relaxation tells the two apart. There Sm is trivalent, with its 4f electrons held in the core, so their levels are left out of the gap.", "check_against_measurements": "This method missed its check: for six elements, differences between mean shifts were 0.32 V off, where 0.25 was allowed and predicting no change gives 0.44. That supports a large change's direction, and not its size. The other quantities are unchecked. No measured shift was compared for Rb. No measured shift was compared for Sm.", "limits": "There is no silicon channel, gate metal or fixed charge, and the layer was put at the interface by hand. The potentials have no explicit long-range electrostatics. PET-MAD's energies favour large dipoles more than r²SCAN's do, so it probably exaggerates differences between layers. The slab's free faces can set its gap. The melt's height is fixed by an assumed volume for each oxide, which the added thickness mostly repeats.", "note": "This is one small glass. Its step scatters from glass to glass by 0.6 to 1.2 V, depending on the layer, so only the mean of many is a prediction. A state's shares are as our DFT code divides it among the atoms, and another division would give other shares.", "caution": "Some of these results are doubtful; see the notes after them.", "zero_of_the_shifts": "The blank only adds HfO₂ to HfO₂, which should shift nothing, yet its vacuum step lies 0.26 ± 0.05 V from that of the stack with no layer, for an unknown cause. So the zero of these shifts is unsure by about that much, and those from the blank were mostly more negative than the measured ones.", "threshold_shift_of_all_cells_V": {"mean": -0.799, "standard_error": 0.088, "cells": 126, "mean_from_the_stack_with_no_layer": -0.53}, "r2SCAN": {"vacuum_step_hafnia_less_silica_eV": -0.854, "slab_gap_eV": 4.37, "highest_filled_state_shares": {"Si": 0.01, "O": 0.93, "Hf": 0.03, "Rb": 0.0, "Sm": 0.03}, "lowest_empty_state_shares": {"Si": 0.0, "O": 0.4, "Hf": 0.59, "Rb": 0.0, "Sm": 0.0}, "threshold_shift_V": -0.747, "largest_force_left_eV_per_angstrom": 0.093, "dopants": {"Rb": {"effective_coordination_number": 6.27, "oxygen_bond_angstrom": 3.046, "share_of_its_oxygens_on_Si": 0.77, "share_of_its_oxygens_on_Hf": 0.15}, "Sm": {"effective_coordination_number": 5.03, "oxygen_bond_angstrom": 2.31, "share_of_its_oxygens_on_Si": 0.42, "share_of_its_oxygens_on_Hf": 0.65}}, "Si_O_Si_bridges": 42, "oxygens_on_one_Si": 12, "O_O_bonds": 0}, "structure_from_the_learned_potentials": {"cell_angstrom": [10.5, 10.5, 29.0], "elements": "Si Si Si Si O Si O O O O O O O O Si O Si O O O O Si Si O Si O Si Si O Si O Si O O Si O O Si Si O Si O O O Si O Si O O O O O O O O Si O O O Si O O O O O O Si O O O Si O O O O Hf Hf Hf O O Hf O Hf O Hf O O Hf O O Hf Hf O O Hf Hf O O Hf Hf O O O O Hf O O Hf O Hf O O Hf O O O O O O O Hf O O O O Hf Hf O O O O O Hf Hf O O O O O O O O Hf Hf Rb Sm Sm O O Sm Sm O O O Rb Sm O O O Sm O O", "tags": "101101010100101010011001100100000010100100011100110111110010110101011110122222222111122111122121111111221112212121212212111211212211122212122222111111111111111111", "positions_angstrom": [[4.938, 1.244, 11.285], [0.029, 0.477, 6.177], [2.208, 1.978, 12.229], [1.219, 0.961, 9.652], [0.359, 4.674, 5.537], [8.975, 1.659, 10.323], [9.82, 3.483, 7.559], [8.806, 1.661, 11.916], [0.684, 6.24, 7.747], [3.89, 9.608, 16.162], [0.181, 1.954, 5.525], [3.672, 9.9, 7.829], [10.039, 7.469, 10.164], [10.15, 7.222, 5.548], [4.603, 3.84, 9.462], [7.643, 7.976, 5.626], [10.329, 6.175, 9.173], [6.54, 6.491, 7.424], [8.519, 3.264, 5.257], [4.676, 10.493, 10.232], [1.233, 8.084, 12.145], [5.299, 6.483, 8.436], [2.772, 0.63, 7.227], [1.896, 3.597, 12.017], [6.098, 3.572, 16.164], [7.267, 3.893, 7.479], [9.726, 9.904, 8.697], [2.066, 4.802, 10.917], [4.418, 3.445, 7.928], [9.18, 8.419, 6.053], [9.658, 9.838, 5.377], [4.358, 3.107, 6.358], [4.987, 6.878, 5.346], [2.139, 1.494, 8.455], [8.877, 5.408, 13.631], [1.559, 10.446, 6.385], [6.108, 0.852, 12.302], [0.732, 6.16, 6.117], [6.57, 6.749, 5.836], [5.224, 8.015, 9.084], [3.713, 6.039, 6.008], [9.44, 8.628, 7.672], [3.912, 6.239, 7.612], [5.211, 2.636, 10.392], [4.122, 9.247, 9.309], [2.762, 6.127, 11.579], [8.556, 4.02, 8.434], [9.779, 0.637, 7.621], [3.818, 1.73, 12.434], [9.457, 2.99, 17.967], [2.232, 6.563, 5.615], [0.022, 1.975, 9.951], [5.449, 5.272, 9.536], [9.381, 9.056, 12.389], [8.241, 2.981, 9.664], [10.169, 7.781, 11.833], [7.074, 5.351, 5.186], [8.817, 5.601, 8.757], [8.661, 6.408, 14.973], [9.993, 3.36, 5.948], [0.685, 5.166, 10.144], [2.104, 0.964, 10.961], [3.708, 4.437, 5.66], [0.687, 9.931, 9.391], [3.584, 1.677, 6.269], [9.663, 6.383, 12.548], [7.146, 3.866, 5.854], [3.096, 4.167, 9.877], [2.974, 8.458, 10.159], [8.654, 0.114, 9.741], [2.748, 7.804, 11.658], [5.812, 2.971, 5.624], [7.654, 2.776, 19.836], [0.669, 6.682, 23.761], [7.673, 6.681, 23.754], [4.172, 0.063, 22.284], [5.922, 2.727, 23.384], [7.672, 0.065, 22.285], [5.922, 4.198, 21.992], [9.424, 6.726, 21.799], [9.421, 2.727, 23.391], [7.682, 4.11, 16.313], [4.287, 9.722, 18.072], [7.663, 0.266, 20.154], [9.635, 2.938, 15.802], [5.923, 6.725, 21.799], [9.422, 4.198, 22.0], [0.736, 4.282, 18.441], [5.949, 8.293, 17.91], [0.208, 1.253, 15.863], [7.613, 9.522, 18.454], [7.672, 5.312, 22.281], [7.668, 3.875, 23.812], [8.489, 1.727, 14.623], [0.672, 5.314, 22.287], [7.747, 4.257, 18.524], [9.401, 5.622, 18.252], [7.741, 5.535, 20.19], [9.97, 6.712, 16.46], [2.398, 1.665, 19.65], [0.621, 2.83, 19.892], [0.65, 0.367, 20.17], [2.418, 1.478, 21.802], [2.421, 9.451, 22.0], [9.498, 1.534, 19.672], [9.74, 4.117, 14.088], [6.096, 8.216, 14.683], [0.67, 0.065, 22.287], [5.924, 1.475, 21.801], [5.796, 7.02, 19.661], [2.418, 6.729, 21.803], [2.502, 0.257, 18.188], [4.172, 5.313, 22.283], [7.653, 8.111, 19.908], [4.174, 6.68, 23.757], [0.545, 7.99, 19.169], [9.421, 9.449, 21.995], [4.173, 3.872, 23.81], [4.262, 0.285, 20.109], [5.923, 9.447, 21.995], [5.87, 1.673, 19.683], [0.322, 4.718, 16.406], [3.892, 8.103, 19.308], [0.671, 1.432, 23.762], [5.845, 2.548, 14.985], [9.367, 6.977, 19.756], [2.422, 2.727, 23.387], [0.61, 8.192, 16.062], [7.67, 9.123, 23.812], [0.669, 9.125, 23.812], [0.626, 5.578, 20.184], [2.26, 5.757, 18.156], [2.236, 6.988, 19.696], [2.42, 7.977, 23.388], [4.172, 9.122, 23.811], [0.672, 3.875, 23.814], [9.276, 0.131, 18.132], [7.672, 1.432, 23.761], [4.193, 5.697, 20.143], [4.171, 1.43, 23.756], [2.422, 4.199, 21.998], [9.421, 1.478, 21.805], [5.922, 7.975, 23.384], [9.421, 7.976, 23.385], [2.545, 4.836, 14.609], [6.599, 6.864, 16.163], [4.74, 9.676, 14.22], [7.452, 4.898, 13.086], [3.817, 8.385, 12.693], [7.18, 2.66, 13.221], [4.112, 4.414, 18.295], [5.975, 3.065, 17.787], [1.276, 1.43, 13.371], [6.184, 5.696, 18.245], [6.692, 7.541, 11.902], [0.691, 10.069, 17.169], [2.324, 3.093, 18.061], [6.023, 0.338, 18.109], [5.092, 4.866, 16.085], [9.883, 0.464, 13.513], [8.534, 7.896, 17.35], [4.213, 2.8, 19.805]]}, "structure_after_r2SCAN": {"cell_angstrom": [10.5, 10.5, 29.0], "elements": "Si Si Si Si O Si O O O O O O O O Si O Si O O O O Si Si O Si O Si Si O Si O Si O O Si O O Si Si O Si O O O Si O Si O O O O O O O O Si O O O Si O O O O O O Si O O O Si O O O O Hf Hf Hf O O Hf O Hf O Hf O O Hf O O Hf Hf O O Hf Hf O O Hf Hf O O O O Hf O O Hf O Hf O O Hf O O O O O O O Hf O O O O Hf Hf O O O O O Hf Hf O O O O O O O O Hf Hf Rb Sm Sm O O Sm Sm O O O Rb Sm O O O Sm O O", "tags": "101101010100101010011001100100000010100100011100110111110010110101011110122222222111122111122121111111221112212121212212111211212211122212122222111111111111111111", "positions_angstrom": [[4.944, 1.263, 11.214], [0.029, 0.477, 6.177], [2.217, 1.983, 12.236], [1.212, 0.978, 9.649], [0.359, 4.674, 5.537], [8.979, 1.652, 10.309], [9.82, 3.483, 7.559], [8.85, 1.649, 11.894], [0.684, 6.24, 7.747], [3.6, 9.751, 15.969], [0.181, 1.954, 5.525], [3.672, 9.9, 7.829], [10.073, 7.514, 10.07], [10.15, 7.222, 5.548], [4.574, 3.877, 9.449], [7.643, 7.976, 5.626], [10.328, 6.169, 9.157], [6.54, 6.491, 7.424], [8.519, 3.264, 5.257], [4.662, 10.49, 10.196], [1.208, 8.146, 12.081], [5.299, 6.483, 8.436], [2.772, 0.63, 7.227], [1.918, 3.608, 12.028], [5.91, 3.837, 15.858], [7.267, 3.893, 7.479], [9.726, 9.904, 8.697], [2.037, 4.806, 10.903], [4.418, 3.445, 7.928], [9.18, 8.419, 6.053], [9.658, 9.838, 5.377], [4.358, 3.107, 6.358], [4.987, 6.878, 5.346], [2.139, 1.494, 8.455], [8.665, 5.614, 13.391], [1.559, 10.446, 6.385], [6.148, 0.89, 12.176], [0.732, 6.16, 6.117], [6.57, 6.749, 5.836], [5.229, 8.025, 9.063], [3.713, 6.039, 6.008], [9.44, 8.628, 7.672], [3.912, 6.239, 7.612], [5.179, 2.674, 10.372], [4.115, 9.239, 9.281], [2.705, 6.157, 11.54], [8.556, 4.02, 8.434], [9.779, 0.637, 7.621], [3.835, 1.678, 12.411], [9.234, 3.325, 17.707], [2.232, 6.563, 5.615], [0.012, 1.989, 9.91], [5.44, 5.281, 9.532], [9.325, 9.08, 12.258], [8.232, 2.986, 9.672], [10.156, 7.838, 11.726], [7.074, 5.351, 5.186], [8.817, 5.601, 8.757], [8.516, 6.657, 14.701], [9.993, 3.36, 5.948], [0.648, 5.143, 10.138], [2.116, 1.014, 10.936], [3.708, 4.437, 5.66], [0.682, 9.949, 9.4], [3.584, 1.677, 6.269], [9.693, 6.422, 12.405], [7.146, 3.866, 5.854], [3.063, 4.194, 9.849], [2.944, 8.449, 10.083], [8.634, 0.115, 9.714], [2.712, 7.836, 11.591], [5.812, 2.971, 5.624], [7.424, 3.14, 19.551], [0.45, 7.038, 23.445], [7.454, 7.038, 23.438], [3.953, 0.419, 21.967], [5.702, 3.084, 23.068], [7.453, 0.421, 21.969], [5.703, 4.554, 21.675], [9.205, 7.083, 21.482], [9.202, 3.083, 23.074], [7.468, 4.415, 16.016], [4.094, 10.042, 17.82], [7.429, 0.622, 19.844], [9.457, 3.146, 15.603], [5.704, 7.082, 21.482], [9.203, 4.555, 21.684], [0.494, 4.626, 18.147], [5.76, 8.612, 17.656], [0.101, 1.553, 15.739], [7.397, 9.874, 18.156], [7.453, 5.669, 21.965], [7.449, 4.231, 23.495], [8.326, 1.836, 14.578], [0.453, 5.671, 21.97], [7.524, 4.594, 18.218], [9.186, 5.942, 17.938], [7.53, 5.902, 19.867], [9.806, 7.03, 16.16], [2.18, 2.045, 19.35], [0.385, 3.199, 19.622], [0.428, 0.702, 19.794], [2.199, 1.835, 21.485], [2.202, 9.807, 21.684], [9.261, 1.895, 19.37], [9.324, 4.187, 13.798], [6.096, 8.755, 14.483], [0.451, 0.421, 21.971], [5.704, 1.832, 21.485], [5.606, 7.352, 19.36], [2.199, 7.086, 21.487], [2.383, 0.661, 17.911], [3.953, 5.67, 21.966], [7.458, 8.473, 19.628], [3.954, 7.036, 23.44], [0.353, 8.338, 18.814], [9.202, 9.806, 21.679], [3.954, 4.229, 23.493], [4.085, 0.622, 19.823], [5.704, 9.804, 21.678], [5.655, 2.008, 19.368], [0.097, 5.027, 16.071], [3.664, 8.449, 19.032], [0.452, 1.789, 23.446], [5.677, 2.762, 14.723], [9.142, 7.327, 19.423], [2.202, 3.083, 23.071], [0.348, 8.548, 15.616], [7.451, 9.48, 23.495], [0.45, 9.481, 23.496], [0.41, 5.94, 19.868], [1.984, 6.133, 17.799], [2.038, 7.308, 19.39], [2.201, 8.334, 23.072], [3.953, 9.478, 23.494], [0.453, 4.232, 23.498], [9.005, 0.521, 17.832], [7.453, 1.789, 23.444], [3.949, 6.062, 19.821], [3.952, 1.787, 23.44], [2.203, 4.556, 21.682], [9.202, 1.834, 21.488], [5.703, 8.332, 23.068], [9.202, 8.333, 23.068], [2.406, 5.532, 14.405], [6.423, 7.156, 15.818], [4.516, 10.088, 14.016], [7.22, 5.27, 12.807], [3.77, 8.436, 12.615], [7.187, 2.889, 13.007], [3.878, 4.754, 17.92], [5.787, 3.365, 17.487], [1.321, 1.361, 13.361], [5.976, 6.024, 17.949], [6.7, 8.138, 11.728], [0.517, 10.267, 17.107], [2.05, 3.419, 17.755], [5.81, 0.674, 17.786], [4.903, 5.131, 15.734], [9.826, 0.421, 13.625], [8.417, 8.239, 17.118], [3.993, 3.139, 19.495]]}, "notes_on_the_results": {"known_limit": "Where our DFT code holds a lanthanide's 4f shell in the core, it uses pslibrary's PAW files with an added f projector. That projector was set by agreement with VASP, so a repeat in VASP isn't wholly independent. "}, "run_times": ["melt and quench of 2 cells with the learned potential PET-MAD, 64 runs (162 atoms): 2,104 to 6,999 s each on 4 vCPUs (AMD EPYC, Intel Xeon).", "r²SCAN relaxation in our DFT code, 127 runs (162 atoms): 196 to 1,359 s each on 16 vCPUs (AMD EPYC, Intel Xeon).", "HSE06 single point in our DFT code, 4 runs (162 atoms): 490 to 1,117 s each on 16 vCPUs (AMD EPYC, Intel Xeon)."]}